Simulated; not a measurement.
{"formula": "CuNb2O6", "space_group": "Pbcn", "property": "a calculation that gave no result", "of": {"calculation": "the electrons' response", "settings": {"functional": "hse06"}}, "method": {"name": "the electrons' response in HSE06, for the crystal as relaxed in r²SCAN", "program": "dft"}, "notes": ["The remaining notes are on the crystal's structure and ground state.", "r²SCAN can choose the wrong magnetic order, or give one to a crystal that really has none."], "caution": "The crystal's structure or ground state is in some doubt; see the notes after the results.", "structure": {"cell": {"a": 14.133, "b": 5.605, "c": 5.138}, "sites": [["Cu", "4c", 0, 0.1694, 0.25], ["Nb", "8d", 0.1594, 0.3151, 0.7106], ["O", "8d", 0.0843, 0.09, 0.8449], ["O", "8d", 0.0919, 0.399, 0.3918], ["O", "8d", 0.2408, 0.3687, 0.0366]], "relaxed_in": "r²SCAN", "starting_structure": "a measured one from the Crystallography Open Database"}, "ground_state": {"method": "r²SCAN", "program": "dft", "energy_above_hull_meV_per_atom": 6, "magnetic_order": "antiferromagnetic"}, "notes_on_the_results": {"notes": ["It was stopped before it finished.", "The remaining notes are on the crystal's structure and ground state.", "Without a U, the gap in r²SCAN of a compound with moments on an open d shell can be several times too narrow."]}, "run_times": {"this_calculation": ["HSE06 single point (36 atoms, 24 k-points, spin-polarised): 7.7 min on 16 vCPUs (AMD EPYC).", "HSE06 DFPT permittivity and Born charges with their ground state, unfinished (36 atoms, 24 k-points, spin-polarised): 8.4 h on 16 vCPUs (AMD EPYC).", "Together these used 136 vCPU-hours."]}}